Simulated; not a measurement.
{"title": "H₂O breaking the Ge–Si back bond of (*Si)₂(*SiH)GeH, on Si₀.₅Ge₀.₅(100)-(2×1), with one H on each dimer atom, at site 3", "sort": "cleavage of a back bond", "process": "chemical etching, by neutral molecules or atoms in a vacuum, with no ions, light or solvent", "equation": "(*Si)₂(*SiH)GeH + H₂O(g) → (*Si)(*SiH)GeH(OH) + *SiH", "notation": "A star marks an atom that is bound to the rest of the solid, a dot a dangling bond, and (g) one molecule or atom in the gas.", "surface": "Si₀.₅Ge₀.₅(100)-(2×1), with one H on each dimer atom.", "molecules": ["H₂O, water"], "series": [{"series": "A molecule breaks one of a surface atom's bonds (the proton's relay: none; the surface: Si₀.₅Ge₀.₅(100)-(2×1), with one H on each dimer atom; the site: 3; the bond: to *Si (a back bond); the atom's end groups: H; the atom's bonds to the solid: 3)", "what_changes": "the etchant", "here": "H₂O"}, {"series": "A molecule breaks one of a surface atom's bonds (the etchant: H₂O; the proton's relay: none; the surface: Si₀.₅Ge₀.₅(100)-(2×1), with one H on each dimer atom; the site: 3; the atom's end groups: H; the atom's bonds to the solid: 3; the kind of bond: one to the solid)", "what_changes": "the bond", "here": "to *Si (a back bond)"}, {"series": "A molecule breaks one of a surface atom's bonds (the etchant: H₂O; the proton's relay: none; the surface: Si₀.₅Ge₀.₅(100)-(2×1), with one H on each dimer atom; the site: 3; the bond: to *Si (a back bond); the atom's bonds to the solid: 3)", "what_changes": "the atom's end groups", "here": "H"}, {"series": "A molecule breaks one of a surface atom's bonds (the etchant: H₂O; the proton's relay: none; the atom's end groups: H; the atom's bonds to the solid: 3; the kind of bond: one to the solid)", "what_changes": "the surface and its site, and where an atom has unlike bonds the one that breaks", "here": "Si₀.₅Ge₀.₅(100)-(2×1), with one H on each dimer atom; site 3; (*Si)₂(*SiH)GeH; bond to *Si (a back bond)"}], "method": {"slab": "The slab was cut from the bulk crystal, with 7 atomic layers and an H-capped back. The lowest 2 layers and their H are held. For this record DFT relaxed all but the 32 held atoms of the slab's 80 (Ge₂₈Si₂₈H₂₄), in a periodic cell of 11.07 by 11.07 Å at 90° (1.22 nm²) that is 25 Å high.", "dft": "Plane-wave PAW DFT, with a cutoff of 540 eV (around which the plane waves fade out), a 2×2 mesh of k-points shifted from Γ by 0.5 and 0.5 of a step, Gaussian smearing of 0.01 eV and a dipole correction. Each gas is one molecule in a box, at the same cutoff. Structures were converged on r²SCAN+rVV10's own forces, to 0.03 eV/Å unless a doubt says otherwise, by our optimiser, in which a learned potential only chooses the next point. Each energy is then a single point with a search for lower electronic states, magnetic ones included. The values in HSE06-D3(BJ), rev-vdW-DF2, RPBE and ωB97M-V are such single points on r²SCAN+rVV10's structures, and not those methods' own minima or saddles. RPBE has no dispersion term, so can put a state that dispersion binds, as it does a large adsorbed molecule, far too high.", "search": "Paths were searched with the potential PET-MAD (PET-MAD-S 1.6, learned from r²SCAN without spin), with D3(BJ) added. From 2 choices of reacting atoms it relaxed 109 poses with the bonds half made, tried to climb from 15 of them to saddles, and drove the bonds from 10 other starts, and found 25 paths, repeats included. 3 of the lowest paths were then tried in DFT. The record gives one that runs downhill from the gas if there is one, and otherwise the lowest, preferring those without side reactions. Each saddle has a negative curvature in DFT, and was followed down on both sides. A lower path, or another reaction altogether, may exist. Any barrier between the gas and the path's start wasn't searched for in DFT. Beside those counts, a second search from 31 new starts, with another learned potential, offered DFT one further path.", "clusters": "A value “on a cluster” is the slab's in ωB97M-V, plus the named method's less ωB97M-V's on H18Ge3OSi6, which is cut from each structure around the reacting atoms, with H on its 12 cut bonds. A gas is its own cluster. Those runs are the DFT code's, all-electron and scalar-relativistic, with the functionals in x2c-TZVPPall with added diffuse functions, and with no counterpoise correction. CCSD(T) is on restricted Hartree–Fock orbitals, with a frozen core and frozen natural orbitals, in x2c-TZVPPall, and MP2 adds the step to x2c-QZVPPall with diffuse functions, without extrapolating. Whatever the cluster leaves out, such as most of a molecule's binding by dispersion, stays the hybrid's. As a test of the cut, the change from r²SCAN+rVV10 to ωB97M-V in the barrier differs by 0.01 eV between cluster and slab, or 1% of that value. The lowest product has a cluster of its own, around its reacting atoms and any other changed bonds, which is cut from the surface before the step too. No test of that cut is given.", "zero_point_terms": "They are harmonic, from the vibrations of 13 atoms at and around the reacting bonds, with all the others held.", "warnings": "The optimiser's points go through the program's interface for dynamics, which can warn of a trajectory's energy whenever the search jumps to an unrelated structure. A real change of electronic state at a given structure shows against its single point, and is then listed as a doubt."}, "known_errors": ["Where 17 saddles from the same search were set against experiments, mostly for small molecules on silicon and metals, r²SCAN+rVV10's energy from the gas was off by 0.38 eV on average (70% of their mean size), and too low in 16. Against seven measured activation energies of eliminations from silanes, halodisilanes and germanes in the gas, r²SCAN+rVV10 with zero-point terms was off by 0.18 eV on average (8%), and missed our mark on the changes between like reactions (0.28 eV off, or about 100% of their mean size). On those molecules ωB97M-V (7%) and CCSD(T) (5%) met our marks. The highest step of one atom's removal didn't predict the measured activation energies of eight whole etches of Si and SiO₂, and missed our mark. Three of those, all by halogens or their atoms, had a stage for which no path to a stable product was found, and the other five were off by 0.8 eV on average (about 80%).", "In a random 44 steps with a whole barrier, a harder search from another seed moved that by a mean 0.04 eV (3%), and lowered no highest saddle by over 0.05 eV, but in two it found only a barrier 0.3 or 0.5 eV (5 or 48%) higher. Of eight with a partial or stray path, it lowered one by 1.05 eV (75% of those barriers' mean). Of 11 with no barrier, it gave a saddle in one. ", "Energies are electronic ones, extrapolated to no smearing, with no zero-point, thermal or entropy terms and no spin–orbit coupling. They hold for this slab and coverage, and the slab's size wasn't varied for this case."], "doubts": ["The alloy is one random arrangement, with each layer half Ge and every dimer Si–Ge, whereas Ge gathers at a real face."], "reacting_bonds": {"mechanism_searched": "The reacting Ge atom gains OH, and the Si atom from which it parts gains H.", "site_and_mechanism": "directly", "bonds_to_form": ["Ge50–O81", "Si42–H82"], "bonds_to_break": ["O81–H82", "Ge50–Si42"]}, "outcome": "One saddle was found on the path.", "values": [{"quantity": "barrier", "definition": "The energy of the saddle less that of the path's start.", "eV": {"r²SCAN+rVV10": 1.84, "CCSD(T) on a cluster": 2.12, "HSE06-D3(BJ)": 1.87, "rev-vdW-DF2": 1.73, "RPBE": 1.79, "ωB97M-V": 2.02}, "agreement": "The slab's 4 methods with dispersion span 0.29 eV, or 16% of r²SCAN+rVV10's value.", "zero_point_term_to_add_eV": {"r²SCAN+rVV10": -0.08}}, {"quantity": "saddle's energy from the gas", "definition": "The energy of the saddle less that of the reactants apart. It's negative where the saddle lies below the gas's level.", "eV": {"r²SCAN+rVV10": 1.59, "CCSD(T) on a cluster": 1.88, "HSE06-D3(BJ)": 1.65, "rev-vdW-DF2": 1.52, "RPBE": 1.91, "ωB97M-V": 1.75}, "agreement": "The slab's 4 methods with dispersion agree on the sign, and span 0.23 eV, or 14% of r²SCAN+rVV10's value. RPBE, without dispersion, has the same sign as r²SCAN+rVV10.", "zero_point_term_to_add_eV": {"r²SCAN+rVV10": -0.02}}, {"quantity": "reverse barrier", "definition": "The energy of the saddle less that of the path's end.", "eV": {"r²SCAN+rVV10": 0.95, "CCSD(T) on a cluster": 1.14, "HSE06-D3(BJ)": 0.87, "rev-vdW-DF2": 0.88, "RPBE": 0.92, "ωB97M-V": 1.11}, "agreement": "The slab's 4 methods with dispersion span 0.24 eV, or 25% of r²SCAN+rVV10's value.", "zero_point_term_to_add_eV": {"r²SCAN+rVV10": -0.01}}, {"quantity": "largest rise", "definition": "Each method's own largest rise from one state to a later one, between the reactants and the products, among the states that it calculated. In r²SCAN+rVV10 it's from the path's start to the saddle.", "eV": {"r²SCAN+rVV10": 1.84, "CCSD(T) on a cluster": 2.12, "HSE06-D3(BJ)": 1.87, "rev-vdW-DF2": 1.73, "RPBE": 1.91, "ωB97M-V": 2.02}, "agreement": "The slab's 4 methods with dispersion span 0.29 eV, or 16% of r²SCAN+rVV10's value.", "zero_point_term_to_add_eV": {"r²SCAN+rVV10": -0.08}}, {"quantity": "adsorption energy", "definition": "The energy of the path's start less that of the reactants apart. It's negative where the gas binds, before it reacts. Only places near the reacting sites were searched.", "eV": {"r²SCAN+rVV10": -0.25, "CCSD(T) on a cluster": -0.24, "HSE06-D3(BJ)": -0.23, "rev-vdW-DF2": -0.21, "RPBE": 0.12, "ωB97M-V": -0.26}, "agreement": "The slab's 4 methods with dispersion agree on the sign, and span 0.05 eV, or 20% of r²SCAN+rVV10's value. RPBE, without dispersion, has the opposite sign to r²SCAN+rVV10.", "zero_point_term_to_add_eV": {"r²SCAN+rVV10": 0.06}}, {"quantity": "reaction energy", "definition": "The energy of the path's end less that of the reactants apart. It's negative where the step releases energy. The product is the minimum in which this path ends, and may not be the lowest.", "eV": {"r²SCAN+rVV10": 0.64, "CCSD(T) on a cluster": 0.74, "HSE06-D3(BJ)": 0.77, "rev-vdW-DF2": 0.64, "RPBE": 0.99, "ωB97M-V": 0.64}, "agreement": "The slab's 4 methods with dispersion agree on the sign, and span 0.13 eV, or 20% of r²SCAN+rVV10's value. RPBE, without dispersion, has the same sign as r²SCAN+rVV10.", "zero_point_term_to_add_eV": {"r²SCAN+rVV10": 0.0}}, {"quantity": "reaction energy to the lowest product found", "definition": "The same equation's energy, to the lowest product found, which was built from another form of it by exchanging the places of unlike groups on one or two atoms, and relaxed by DFT. No path to that product was calculated. This case's series take this value. Its route or site: directly. In it Si42 is bonded to H82, Si37, Si49 and Si34; Ge50 is bonded to H74, O81, Si53 and Si47; O81 is bonded to H83 and Ge50; H82 is bonded to Si42.", "eV": {"r²SCAN+rVV10": 0.52, "CCSD(T) on a cluster": 0.61, "HSE06-D3(BJ)": 0.67, "rev-vdW-DF2": 0.53, "RPBE": 0.92, "ωB97M-V": 0.51}, "agreement": "The slab's 4 methods with dispersion agree on the sign, and span 0.16 eV, or 31% of r²SCAN+rVV10's value. RPBE, without dispersion, has the same sign as r²SCAN+rVV10."}], "rate_constants": {"about": "log₁₀ of rates in s⁻¹ over one saddle at one site, by harmonic transition-state theory. Each takes its method's energies, and r²SCAN+rVV10's quantum vibrations of the atoms that the zero-point terms cover, with those under 50 cm⁻¹ raised to that. The spread is that of the methods with dispersion. It isn't the whole error, since tunnelling, other paths, anharmonic motion and the other atoms' entropy are left out. None is given where a barrier is too low for the theory, or from a molecule that the method binds by under 3kT. They haven't been checked against measurements, and aren't rates of growth or etching.", "tables": [{"of": "From the gas over the saddle. It's for a free site and an ideal gas at 1 Torr, and holds while adsorbed molecules mostly desorb again. None is given where they would mostly fill the site.", "rates": [{"celsius": 25, "log10_per_second": {"r²SCAN+rVV10": -23.9, "CCSD(T) on a cluster": -28.8, "HSE06-D3(BJ)": -24.9, "rev-vdW-DF2": -22.8, "RPBE": -29.3, "ωB97M-V": -26.6}, "spread_in_decades": 6.0}, {"celsius": 250, "log10_per_second": {"r²SCAN+rVV10": -12.6, "CCSD(T) on a cluster": -15.4, "HSE06-D3(BJ)": -13.2, "rev-vdW-DF2": -12.0, "RPBE": -15.7, "ωB97M-V": -14.2}, "spread_in_decades": 3.4}, {"celsius": 600, "log10_per_second": {"r²SCAN+rVV10": -6.5, "CCSD(T) on a cluster": -8.2, "HSE06-D3(BJ)": -6.9, "rev-vdW-DF2": -6.2, "RPBE": -8.4, "ωB97M-V": -7.5}, "spread_in_decades": 2.0}]}, {"of": "From the path's start over the saddle. The molecule can desorb instead, so this doesn't rank gases by how readily they react.", "rates": [{"celsius": 25, "log10_per_second": {"r²SCAN+rVV10": -18.0, "CCSD(T) on a cluster": -22.8, "HSE06-D3(BJ)": -18.6, "rev-vdW-DF2": -16.1, "RPBE": null, "ωB97M-V": -21.0}, "spread_in_decades": 6.7}, {"celsius": 250, "log10_per_second": {"r²SCAN+rVV10": -5.5, "CCSD(T) on a cluster": -8.2, "HSE06-D3(BJ)": -5.8, "rev-vdW-DF2": -4.4, "RPBE": null, "ωB97M-V": -7.2}, "spread_in_decades": 3.8}]}, {"of": "Backwards from the path's end over the saddle.", "rates": [{"celsius": 25, "log10_per_second": {"r²SCAN+rVV10": -3.4, "CCSD(T) on a cluster": -6.7, "HSE06-D3(BJ)": -2.2, "rev-vdW-DF2": -2.3, "RPBE": -2.9, "ωB97M-V": -6.2}, "spread_in_decades": 4.5}, {"celsius": 250, "log10_per_second": {"r²SCAN+rVV10": 3.4, "CCSD(T) on a cluster": 1.5, "HSE06-D3(BJ)": 4.1, "rev-vdW-DF2": 4.0, "RPBE": 3.7, "ωB97M-V": 1.8}, "spread_in_decades": 2.6}, {"celsius": 600, "log10_per_second": {"r²SCAN+rVV10": 7.0, "CCSD(T) on a cluster": 5.9, "HSE06-D3(BJ)": 7.4, "rev-vdW-DF2": 7.4, "RPBE": 7.1, "ωB97M-V": 6.0}, "spread_in_decades": 1.5}]}]}, "notes": ["HSE06-D3(BJ)'s values are less sure, since the program warned of the saddle (dispersion reference change)."], "states": {"about": "All of these are r²SCAN+rVV10's, unless a key names another method. An atom's number is its place in the cell, and a bonded neighbour is any atom within about 1.3 times the sum of the covalent radii, which at a saddle can be a mere contact. Energies count from the surface before the step, with any arriving gas far away. An imaginary wavenumber is from DFT's curvature along a direction that the optimiser's model gave, so its size is a lower limit. Stiff vibrations are the harmonic ones above 1300 cm⁻¹, of the atoms around the reacting bonds alone. Bader's charges are left out where their basins were doubtful, and on a slab with covalent bonds between like atoms, where their signs can mislead. Löwdin's are on another scale, and are too positive by the electrons that their orbitals miss, as their mean shows. A slab's gap and edges are those of the whole thin slab at its k-points, surface states and underside included, so they aren't the material's own. Those points omit Γ, so they can overstate even the slab's gap, and serve only to compare states. Where a molecule has no bound empty level, its LUMO is a state of its box. The dipole is the whole cell's, and is positive where its positive end is on top.", "in_order": [{"state": "the surface before the step", "is": "a minimum", "lengths_Å": {"Ge50–Si42": 2.41}, "stiff_vibrations_per_cm": [2062, 2159, 2162], "bonded_neighbours_Å": {"Si42": "Si37 2.36, Si49 2.36, Si34 2.39, Ge50 2.41", "Ge50": "H74 1.54, Si47 2.40, Si42 2.41, Si53 2.44"}, "loewdin_charges_e": {"Si42": 0.04, "Ge50": 0.02, "mean of all atoms": 0.03}, "gap_eV": {"r²SCAN+rVV10": 1.68, "HSE06-D3(BJ)": 2.07}, "band_edges_from_the_vacuum_eV": {"r²SCAN+rVV10": {"highest_filled": -5.06, "lowest_empty": -3.38}, "HSE06-D3(BJ)": {"highest_filled": -5.27, "lowest_empty": -3.2}}, "dipole_e_Å": 0.01}, {"state": "the arriving gas", "is": "a molecule of H₂O", "lengths_Å": {"O81–H82": 0.96}, "stiff_vibrations_per_cm": [1642, 3811, 3913], "bonded_neighbours_Å": {"O81": "H82 0.96, H83 0.96", "H82": "O81 0.96"}, "loewdin_charges_e": {"O81": -0.73, "H82": 0.43, "mean of all atoms": 0.04}, "homo_lumo_gap_eV": {"r²SCAN+rVV10": 7.22, "HSE06-D3(BJ)": 7.97}}, {"state": "the path's start", "is": "a minimum", "energy_eV": -0.25, "lengths_Å": {"Ge50–O81": 3.53, "Si42–H82": 3.87, "O81–H82": 0.96, "Ge50–Si42": 2.4}, "stiff_vibrations_per_cm": [1635, 2082, 2159, 2178, 3744, 3831], "bonded_neighbours_Å": {"Si42": "Si49 2.36, Si37 2.36, Si34 2.39, Ge50 2.40", "Ge50": "H74 1.53, Si47 2.40, Si42 2.40, Si53 2.44", "O81": "H82 0.96, H83 0.96", "H82": "O81 0.96"}, "loewdin_charges_e": {"Si42": 0.07, "Ge50": 0.03, "O81": -0.7, "H82": 0.41, "mean of all atoms": 0.03}, "gap_eV": {"r²SCAN+rVV10": 1.67, "HSE06-D3(BJ)": 2.07}, "dipole_e_Å": 0.06}, {"state": "the saddle", "is": "a saddle", "energy_eV": 1.59, "lengths_Å": {"Ge50–O81": 1.97, "Si42–H82": 1.94, "O81–H82": 1.1, "Ge50–Si42": 3.42}, "angles_deg": {"H82–O81–Ge50": 93, "Si42–Ge50–O81": 61, "O81–H82–Si42": 162, "Ge50–Si42–H82": 40}, "imaginary_wavenumber_per_cm": 175, "stiff_vibrations_per_cm": [1620, 2020, 2143, 2157, 3708], "bonded_neighbours_Å": {"Si42": "Si49 2.35, Si37 2.35, Si34 2.36", "Ge50": "H74 1.55, O81 1.97, Si47 2.41, Si53 2.41", "O81": "H83 0.97, H82 1.10, Ge50 1.97", "H82": "O81 1.10"}, "loewdin_charges_e": {"Si42": -0.25, "Ge50": 0.4, "O81": -0.59, "H82": 0.28, "mean of all atoms": 0.03}, "gap_eV": {"r²SCAN+rVV10": 1.43, "HSE06-D3(BJ)": 1.84}, "dipole_e_Å": 0.19}, {"state": "the path's end", "is": "a minimum", "energy_eV": 0.64, "lengths_Å": {"Ge50–O81": 1.81, "Si42–H82": 1.48, "O81–H82": 2.3, "Ge50–Si42": 3.66}, "stiff_vibrations_per_cm": [1989, 2149, 2183, 2218, 3822], "bonded_neighbours_Å": {"Si42": "H82 1.48, Si37 2.35, Si34 2.35, Si49 2.35", "Ge50": "H74 1.55, O81 1.81, Si53 2.43, Si47 2.46", "O81": "H83 0.96, Ge50 1.81", "H82": "Si42 1.48"}, "loewdin_charges_e": {"Si42": 0.15, "Ge50": 0.53, "O81": -0.73, "H82": -0.07, "mean of all atoms": 0.03}, "gap_eV": {"r²SCAN+rVV10": 1.76, "HSE06-D3(BJ)": 2.17}, "dipole_e_Å": 0.11}]}, "structures": {"about": "Positions in Å of the reacting groups and the atoms that hold them, with the vacuum along +z. The minima and saddles are r²SCAN+rVV10's. The slab is periodic in its plane, so two bonded atoms may be printed a cell apart.", "the path's start": "Si34 5.54 8.30 12.66; Si37 8.27 5.55 12.37; Si42 6.99 6.84 13.88; Si47 9.78 9.60 13.91; Si49 6.07 5.07 15.13; Ge50 8.81 7.78 15.13; Si53 10.53 6.05 15.13; H74 8.42 8.16 16.57; O81 5.59 8.22 16.54; H82 4.66 8.06 16.72; H83 5.70 9.17 16.69", "the saddle": "Si34 5.51 8.27 12.61; Si37 8.26 5.62 12.42; Si42 6.96 6.92 13.89; Si47 9.86 9.63 13.94; Si49 6.02 5.10 15.05; Ge50 9.65 8.00 15.70; Si53 10.74 5.91 15.20; H74 10.29 8.56 17.00; O81 7.89 7.91 16.57; H82 7.37 7.66 15.63; H83 7.60 8.78 16.89", "the path's end": "Si34 5.46 8.31 12.55; Si37 8.29 5.56 12.35; Si42 6.87 6.83 13.73; Si47 9.85 9.61 14.04; Si49 6.06 5.12 15.12; Ge50 9.60 7.98 15.87; Si53 10.73 5.93 15.21; H74 10.50 8.54 17.01; O81 8.01 7.77 16.71; H82 7.77 7.78 14.43; H83 8.11 8.03 17.63"}, "run_times": ["search for the step's paths with the learned potential PET-MAD and D3(BJ) (83 atoms): 761 s on 16 vCPUs (Intel Xeon).", "starts for a second search with the learned potential PET-MAD and D3(BJ) (83 atoms): 194 s on 8 vCPUs (Intel Xeon).", "searches for saddles and their ends with a learned potential, and not DFT (83 atoms): 35 s on one shared H100.", "single points on a second search's paths with the learned potential PET-MAD and D3(BJ) (83 atoms): 24 s on 4 vCPUs (Intel Xeon).", "r²SCAN+rVV10 relaxation, with the learned potential PET-MAD choosing the steps, 5 runs (80 to 83 atoms): 43 to 97 s each on 16 vCPUs (AMD EPYC, Intel Xeon 6975P-C).", "r²SCAN+rVV10 single point, with a search for lower electronic states, 8 runs (80 to 83 atoms): 65 to 162 s each on 16 vCPUs (AMD EPYC, AMD EPYC 9755).", "r²SCAN+rVV10 relaxation of a molecule in the DFT code, with the learned potential PET-MAD choosing the steps (3 atoms): 9 s on 8 vCPUs (AMD EPYC).", "r²SCAN+rVV10 single point of a molecule in the DFT code, with a search for lower electronic states (3 atoms): 13 s on 8 vCPUs (AMD EPYC).", "r²SCAN+rVV10 search for saddles and their ends in the DFT code, with the learned potential PET-MAD choosing the steps (83 atoms): 547 s on 16 vCPUs (AMD EPYC).", "rev-vdW-DF2 single point, with a search for lower electronic states, 2 runs (80 to 83 atoms): 89 to 101 s each on 16 vCPUs (AMD EPYC, AMD EPYC 9755).", "RPBE single point, with a search for lower electronic states, 2 runs (80 to 83 atoms): 65 to 66 s each on 16 vCPUs (AMD EPYC, Intel Xeon 6975P-C).", "HSE06-D3(BJ) single point, with a search for lower electronic states (83 atoms): 18 s on one H100.", "ωB97M-V single point, with a search for lower electronic states (83 atoms): 42 s on one H100.", "rev-vdW-DF2 single point of a molecule in the DFT code, with a search for lower electronic states (3 atoms): 9 s on 8 vCPUs (AMD EPYC).", "RPBE single point of a molecule in the DFT code, with a search for lower electronic states (3 atoms): 6 s on 8 vCPUs (AMD EPYC).", "HSE06-D3(BJ) single point of a molecule in the DFT code, with a search for lower electronic states (3 atoms): 11 s on 8 vCPUs (AMD EPYC).", "ωB97M-V single point of a molecule in the DFT code, with a search for lower electronic states (3 atoms): 30 s on 8 vCPUs (AMD EPYC).", "HSE06-D3(BJ) single point, with a search for lower electronic states (80 atoms): 17 s on one H200.", "ωB97M-V single point, with a search for lower electronic states (80 atoms): 38 s on one H200.", "rev-vdW-DF2 single points on 3 structures in the DFT code, with a search for lower electronic states (83 atoms): 641 s on 16 vCPUs (Intel Xeon).", "RPBE single points on 3 structures in the DFT code, with a search for lower electronic states (83 atoms): 571 s on 16 vCPUs (Intel Xeon).", "HSE06-D3(BJ) single points on 3 structures in the DFT code, with a search for lower electronic states (83 atoms): 1,171 s on 16 vCPUs (AMD EPYC).", "ωB97M-V single points on 3 structures in the DFT code, with a search for lower electronic states (83 atoms): 6,736 s on 16 vCPUs (Intel Xeon).", "r²SCAN+rVV10 force constants by finite differences in the DFT code, 4 runs (80 to 83 atoms): 641 to 2,607 s each on 16 vCPUs (AMD EPYC, Intel Xeon).", "r²SCAN+rVV10 force constants by finite differences in the DFT code (3 atoms): 32 s on 8 vCPUs (AMD EPYC).", "single points of a molecule or a capped cluster in HSE06-D3(BJ), ωB97M-V, r²SCAN+rVV10, in a triple-zeta basis, in the DFT code, 6 runs (3 to 28 atoms): 2 to 72 s each on 8 vCPUs (AMD EPYC, AMD EPYC 9755).", "CCSD(T) of a molecule or a capped cluster in a triple-zeta basis, with MP2 in a quadruple-zeta one, in the DFT code, 5 runs (25 to 28 atoms): 358 to 707 s each on 32 vCPUs (AMD EPYC 9755, Intel Xeon).", "CCSD(T) of a molecule or a capped cluster in a triple-zeta basis, with MP2 in a quadruple-zeta one, in the DFT code (3 atoms): 3 s on 8 vCPUs (AMD EPYC)."]}